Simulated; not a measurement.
{"material": "HfSi₂ on AlGaN₂(000-1)", "family": "contacts to nitride semiconductors", "design": {"semiconductor": "AlGaN2", "face": "(000-1)", "contact": "HfSi2"}, "name": "HfSi₂ on AlGaN₂(000-1)", "semiconductor": "AlGaN2", "semiconductor_face": "(000-1)", "contact": "HfSi2", "contact_structure": "C49", "contact_space_group": "Cmcm", "spin": "none, so any magnetic order is left out", "terminating_element": null, "segregated_element": null, "method": "Periodic cells of alternating semiconductor and contact, each with two interfaces and its own orientation of the contact, which takes the strain. The learned potential PET-MAD chose each cell's endings and arrangement. Our DFT code then relaxed all but the semiconductor's middle in r²SCAN (PAW, 480 eV). A barrier joins r²SCAN's Fermi level to the bulk's HSE06 band edges through the electrostatic potential in that middle, with spin–orbit coupling in the valence edge. It is the named face's, and the interface energy is the mean of that face's and the opposite one's. The interface energy is against the bulk semiconductor and the strained contact, whose strain energy is the learned potential's, at the chemical potentials given, which are in the middle of any range that is left free, and against the pure element for any added atoms. That with no reservoir has each cell at the potentials that favour it least, of those that the two crystals allow with the difference between the two mixed elements held as given. A relaxation has settled once its forces are under 0.12 eV/Å and the next step promises under 0.03 eV, or once they are under 0.35 eV/Å and two steps have gained under 0.03 eV.", "check_against_measurements": {"summary": "This method failed its comparison with measurements on such contacts. Against published electron barriers of 13 contacts on GaN and AlN, it was 1.16 eV off (root mean square), though studies of n-type and p-type layers differ by more than that among themselves. Within one study, the difference between two contacts was 1.00 eV off, which is worse than the 0.42 eV of predicting none. AlGaN₂, BN, most compounds and interface energies are unchecked. That comparison came before the search was made to favour stoichiometric faces, and a rerun of most of its cases was still worse than predicting none. The calculated gaps of GaN and AlN are 3.15 and 5.61 eV, against a measured 3.43 (Liu et al., MRS Proceedings) and 6.02 (Physical Review B 82, 075208, 2010). So these values are this method's, and aren't known to be a real contact's.", "properties": {}}, "notes": ["with one cell, the barrier is that of the arrangement found, and another search could give a different one", "across this face the ordered alloy is a stack of pure planes, and each face is tried with only three of its four endings, so which parent compound's layer the contact meets, and a surplus of up to a plane, needn't be a preference", "on this polar face the barrier is rough, as the potential's slope in the semiconductor's middle is followed in a straight line to the face", "every interface is clean and at 0 K; the search lets the outer 3 to 4 Å of each crystal mix, which for a reactive metal can take up most or all of the contact, as that may be only 11 Å thick", "the search is short and can miss the lowest arrangement, and the barriers have no image lowering or band bending", "the k-mesh is shifted to leave out the zone's centre, so states at a band's very edge aren't sampled; a negative barrier means that the Fermi level lies in the band, and its size is rough", "VASP supplied the band edges' small steps from the k-mesh to the true extrema, and the spin–orbit shift", "the two mixed elements' chemical potentials differ as the energies of formation of AlN and GaN do, or as nearly as the contact allows", "in choosing the cells, any more or less N than a stoichiometric face has was priced at whichever end of the semiconductor's range of chemical potentials favours it least", "AlGaN₂ is an ordered crystal, which stands for the alloy with equal parts", "the search could add or remove outer atoms, so the element that meets the contact needn't be the one that usually ends this face"], "caution": "Some of these results are doubtful; see the notes after them.", "electron_barrier_eV": 2.17, "hole_barrier_eV": 2.02, "hse06_band_gap_eV": 4.18, "interface_energy_J_per_m2": 0.2, "interface_energy_with_no_reservoir_J_per_m2": 1.12, "values_are": "means over the cells", "cells_without_a_result": 0, "barrier_standard_error_eV": 0.27, "barrier_standard_error_is": "from the 0.27 eV by which such a contact's cells usually scatter", "chemical_potentials_against_the_elements_eV": {"Al": -2.6, "Ga": -0.65, "N": -0.65, "Hf": -0.84, "Si": -0.42}, "cells": [{"contact_face": "(010)", "contact_strains_percent": [5.6, 1.6], "area_angstrom2": 42.8, "formula": "Al20Ga20Hf15N45Si26", "electron_barrier_eV": 2.17, "hole_barrier_eV": 2.02, "interface_energy_J_per_m2": 0.2, "rough_electron_barrier_at_the_opposite_face_eV": 0.73, "k_mesh": [6, 4, 1], "largest_force_eV_per_angstrom": 0.061, "relaxation_settled": true, "thickest_mixed_layer_angstrom": 0.0, "contact_atoms": 41, "contact_atoms_over_3.6_angstrom_from_the_semiconductors": 24, "structure_from_the_learned_potential": {"lattice_angstrom": [[4.718, 2.724, 0.0], [-6.291, 5.448, 0.0], [0.28, -1.892, 37.857]], "species": ["Si", "Si", "Si", "Si", "Si", "Si", "Hf", "Hf", "Hf", "Si", "N", "N", "N", "N", "N", "Si", "Ga", "Ga", "N", "N", "N", "N", "Ga", "Ga", "N", "Ga", "Al", "Al", "Al", "Al", "Al", "N", "N", "N", "N", "N", "Ga", "Ga", "Ga", "Ga", "Ga", "N", "N", "N", "N", "N", "Al", "Al", "Al", "Al", "Al", "N", "N", "N", "N", "N", "Ga", "Ga", "Ga", "Ga", "Ga", "N", "N", "N", "N", "N", "Al", "Al", "Al", "Al", "Al", "N", "N", "N", "N", "N", "Ga", "Ga", "Ga", "Ga", "Ga", "N", "N", "N", "N", "N", "Al", "Al", "Al", "Al", "Al", "N", "N", "N", "N", "N", "Si", "Hf", "Hf", "Hf", "Si", "Si", "Si", "Si", "Si", "Hf", "Hf", "Hf", "Si", "Si", "Si", "Si", "Si", "Si", "Hf", "Hf", "Hf", "Si", "Si", "Si", "Si", "Si", "Si", "Hf", "Hf", "Hf"], "cartesian_positions_angstrom": [[0.596, 1.449, -13.212], [2.871, 2.726, -13.199], [-1.995, 6.034, -13.154], [1.534, 4.937, -12.974], [-4.53, 4.582, -13.095], [-1.011, 3.546, -12.782], [-1.622, 8.076, -11.118], [1.416, 2.824, -11.003], [-3.154, 5.314, -10.869], [-1.597, 2.753, -10.537], [3.134, 3.812, -9.972], [1.59, 0.926, -9.984], [-1.438, 6.27, -9.833], [-3.152, 3.424, -9.773], [-0.197, 3.675, -9.715], [-0.008, 5.389, -9.564], [1.556, 0.898, -8.037], [3.128, 3.642, -8.017], [-0.003, 5.445, -7.538], [-3.184, 5.478, -7.266], [-0.01, 0.066, -7.303], [1.637, 2.677, -7.287], [0.011, 3.474, -7.76], [-1.686, 6.457, -7.87], [-1.58, 2.661, -7.196], [-3.026, 3.685, -7.789], [-3.162, 5.465, -5.354], [-1.574, 2.695, -5.315], [-0.005, 5.45, -5.386], [0.004, 0.024, -5.38], [1.605, 2.708, -5.367], [-4.723, 6.357, -4.819], [-3.159, 3.631, -4.867], [-1.564, 6.357, -4.88], [3.151, 3.617, -4.807], [0.01, 3.639, -4.879], [-4.718, 6.356, -2.846], [-3.145, 3.632, -2.846], [-1.573, 6.356, -2.846], [3.145, 3.632, -2.846], [0.0, 3.632, -2.846], [-3.145, 5.448, -2.178], [-1.573, 2.724, -2.178], [0.0, 5.448, -2.178], [0.0, 0.0, -2.178], [1.573, 2.724, -2.178], [-3.145, 5.448, -0.286], [-1.573, 2.724, -0.286], [0.0, 5.448, -0.286], [0.0, 0.0, -0.286], [1.573, 2.724, -0.286], [-4.718, 6.356, 0.286], [-3.145, 3.632, 0.286], [-1.573, 6.356, 0.286], [3.145, 3.632, 0.286], [0.0, 3.632, 0.286], [-4.718, 6.356, 2.252], [-3.145, 3.632, 2.252], [-1.573, 6.356, 2.252], [3.145, 3.632, 2.252], [0.0, 3.632, 2.252], [-3.145, 5.448, 2.919], [-1.573, 2.724, 2.919], [0.0, 5.448, 2.919], [0.0, 0.0, 2.919], [1.573, 2.724, 2.919], [-3.148, 5.455, 4.808], [-1.571, 2.725, 4.811], [-0.004, 5.455, 4.808], [0.005, -0.006, 4.808], [1.577, 2.717, 4.808], [-4.722, 6.346, 5.416], [-3.15, 3.644, 5.377], [-1.583, 6.357, 5.416], [3.154, 3.622, 5.378], [0.009, 3.637, 5.366], [0.024, 3.647, 7.308], [-3.155, 3.66, 7.322], [3.163, 3.611, 7.323], [-1.597, 6.365, 7.385], [-4.723, 6.332, 7.385], [-1.568, 2.728, 7.892], [-0.002, 5.466, 7.994], [1.585, 2.715, 7.994], [-1.584, 8.173, 8.113], [-3.151, 5.441, 8.113], [-1.57, 2.729, 9.726], [1.608, 2.747, 9.864], [0.04, 5.47, 9.863], [4.668, 2.758, 10.028], [-3.141, 5.39, 10.028], [-0.012, 3.629, 10.307], [3.082, 3.741, 10.51], [-3.081, 3.529, 10.512], [1.564, 0.951, 10.61], [-1.542, 6.33, 10.61], [-0.06, 3.586, 12.136], [-2.432, 2.203, 12.42], [-1.285, 5.986, 12.693], [1.386, 1.318, 12.701], [-3.64, 4.526, 13.427], [3.717, 2.755, 13.437], [-1.658, 4.028, 14.647], [1.737, 3.208, 14.705], [-5.463, 4.996, 14.952], [0.607, 5.471, 15.605], [-3.106, 6.351, 15.614], [-0.544, 1.78, 15.616], [-2.328, 2.266, 17.668], [1.341, 1.363, 17.658], [-1.268, 5.89, 17.657], [-3.614, 4.537, 17.674], [0.04, 3.626, 17.668], [3.7, 2.718, 17.678], [-1.794, 4.076, 19.751], [1.871, 3.167, 19.75], [-5.463, 4.99, 19.741], [0.562, 5.43, 20.439], [-0.479, 1.807, 20.439], [-3.108, 6.362, 20.446], [-2.302, 2.27, 21.96], [1.336, 1.351, 21.992], [-1.262, 5.918, 21.944], [0.071, 3.641, 22.679], [3.661, 2.75, 22.709], [-3.597, 4.518, 22.614]]}, "structure_relaxed_in_r2scan": {"lattice_angstrom": [[4.718, 2.724, 0.0], [-6.291, 5.448, 0.0], [0.43, -2.059, 37.896]], "species": ["Si", "Si", "Si", "Si", "Si", "Si", "Hf", "Hf", "Hf", "Si", "N", "N", "N", "N", "N", "Si", "Ga", "Ga", "N", "N", "N", "N", "Ga", "Ga", "N", "Ga", "Al", "Al", "Al", "Al", "Al", "N", "N", "N", "N", "N", "Ga", "Ga", "Ga", "Ga", "Ga", "N", "N", "N", "N", "N", "Al", "Al", "Al", "Al", "Al", "N", "N", "N", "N", "N", "Ga", "Ga", "Ga", "Ga", "Ga", "N", "N", "N", "N", "N", "Al", "Al", "Al", "Al", "Al", "N", "N", "N", "N", "N", "Ga", "Ga", "Ga", "Ga", "Ga", "N", "N", "N", "N", "N", "Al", "Al", "Al", "Al", "Al", "N", "N", "N", "N", "N", "Si", "Hf", "Hf", "Hf", "Si", "Si", "Si", "Si", "Si", "Hf", "Hf", "Hf", "Si", "Si", "Si", "Si", "Si", "Si", "Hf", "Hf", "Hf", "Si", "Si", "Si", "Si", "Si", "Si", "Hf", "Hf", "Hf"], "cartesian_positions_angstrom": [[0.357, 1.586, -13.163], [2.828, 2.957, -13.191], [-2.25, 6.225, -13.146], [1.082, 5.007, -12.788], [-4.591, 4.78, -13.085], [-1.12, 3.727, -12.839], [-1.666, 8.124, -11.078], [1.382, 2.822, -10.948], [-3.151, 5.329, -10.8], [-1.649, 2.732, -10.558], [3.13, 3.806, -9.931], [1.618, 0.961, -9.953], [-1.402, 6.266, -9.902], [-3.195, 3.387, -9.831], [-0.261, 3.713, -9.809], [-0.016, 5.374, -10.55], [1.576, 0.919, -7.993], [3.147, 3.646, -7.972], [-0.005, 5.445, -7.23], [-3.142, 5.449, -7.31], [0.003, 0.005, -7.319], [1.577, 2.728, -7.303], [-0.026, 3.635, -7.872], [-1.546, 6.352, -7.946], [-1.577, 2.707, -7.235], [-3.148, 3.603, -7.87], [-3.147, 5.453, -5.393], [-1.573, 2.716, -5.354], [-0.005, 5.451, -5.351], [0.001, 0.004, -5.403], [1.577, 2.722, -5.392], [-4.72, 6.356, -4.825], [-3.145, 3.638, -4.808], [-1.58, 6.363, -4.816], [3.147, 3.623, -4.813], [0.005, 3.629, -4.808], [-4.718, 6.356, -2.846], [-3.145, 3.632, -2.846], [-1.573, 6.356, -2.846], [3.145, 3.632, -2.846], [0.0, 3.632, -2.846], [-3.145, 5.448, -2.178], [-1.573, 2.724, -2.178], [0.0, 5.448, -2.178], [0.0, 0.0, -2.178], [1.573, 2.724, -2.178], [-3.145, 5.448, -0.286], [-1.573, 2.724, -0.286], [0.0, 5.448, -0.286], [0.0, 0.0, -0.286], [1.573, 2.724, -0.286], [-4.718, 6.356, 0.286], [-3.145, 3.632, 0.286], [-1.573, 6.356, 0.286], [3.145, 3.632, 0.286], [0.0, 3.632, 0.286], [-4.718, 6.356, 2.252], [-3.145, 3.632, 2.252], [-1.573, 6.356, 2.252], [3.145, 3.632, 2.252], [0.0, 3.632, 2.252], [-3.145, 5.448, 2.919], [-1.573, 2.724, 2.919], [0.0, 5.448, 2.919], [0.0, 0.0, 2.919], [1.573, 2.724, 2.919], [-3.15, 5.454, 4.815], [-1.571, 2.725, 4.823], [-0.003, 5.454, 4.819], [0.003, -0.007, 4.815], [1.576, 2.718, 4.819], [-4.723, 6.346, 5.402], [-3.149, 3.645, 5.369], [-1.583, 6.357, 5.403], [3.155, 3.622, 5.369], [0.009, 3.638, 5.365], [0.02, 3.644, 7.328], [-3.154, 3.659, 7.33], [3.165, 3.611, 7.33], [-1.596, 6.366, 7.384], [-4.721, 6.331, 7.384], [-1.573, 2.724, 7.883], [-0.004, 5.47, 7.974], [1.59, 2.71, 7.972], [-1.577, 8.17, 8.091], [-3.149, 5.445, 8.09], [-1.577, 2.721, 9.743], [1.613, 2.75, 9.863], [0.045, 5.469, 9.865], [4.664, 2.757, 10.03], [-3.144, 5.386, 10.029], [-0.008, 3.627, 10.235], [3.09, 3.727, 10.48], [-3.088, 3.538, 10.479], [1.566, 0.949, 10.595], [-1.543, 6.328, 10.596], [-0.061, 3.596, 12.052], [-2.413, 2.236, 12.498], [-1.308, 5.973, 12.679], [1.352, 1.319, 12.679], [-3.663, 4.526, 13.432], [3.693, 2.755, 13.437], [-1.731, 4.042, 14.703], [1.75, 3.218, 14.728], [-5.489, 5.002, 14.957], [0.56, 5.471, 15.609], [-3.131, 6.355, 15.613], [-0.544, 1.796, 15.614], [-2.348, 2.271, 17.66], [1.326, 1.369, 17.664], [-1.309, 5.888, 17.668], [-3.655, 4.532, 17.687], [0.009, 3.631, 17.682], [3.686, 2.737, 17.684], [-1.826, 4.077, 19.762], [1.849, 3.181, 19.758], [-5.49, 5.0, 19.752], [0.55, 5.433, 20.487], [-0.506, 1.818, 20.483], [-3.14, 6.366, 20.475], [-2.339, 2.256, 22.05], [1.334, 1.386, 22.035], [-1.288, 5.91, 21.978], [0.03, 3.638, 22.772], [3.705, 2.739, 22.724], [-3.646, 4.536, 22.688]]}}], "notes_on_the_results": {"notes": ["in cell 1 the two interfaces together hold much more N than the semiconductor's formula gives, as the search could add and remove atoms; a real contact with less N to draw on could have another barrier", "the search could add or remove atoms at the chemical potentials given, as if from a reservoir, and the interface energy includes what that gained; had the two crystals been their only source, with pure elements left over or the alloy's proportions shifted, the same cells would give 1.12 J/m², or less if those elements reacted in turn"]}, "run_times": ["structure search with the learned potential PET-MAD (126 atoms): 781 s on 16 vCPUs (AMD EPYC).", "r²SCAN relaxation in our DFT code (126 atoms): 626 s on 16 vCPUs (AMD EPYC).", "r²SCAN single point in our DFT code (126 atoms): 497 s on 16 vCPUs (Intel Xeon)."]}